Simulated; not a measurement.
{"formula": "Y13In2", "space_group": "P-1", "property": "altermagnetism and spin splitting", "method": {"name": "r²SCAN", "program": "dft", "known_error": "Its classing of a given order agreed with a second analysis for all 137 antiferromagnets in our tests, so it is as sure as the calculated order and structure."}, "notes": ["The remaining notes are on the crystal's structure and ground state.", "r²SCAN can give a metal moments that are too large, or that the real one lacks, and can choose the wrong order."], "caution": "The crystal's structure or ground state is in some doubt; see the notes after the results.", "values": {"is_altermagnet": false, "largest_spin_moment_within_a_sphere_μB": 0.23}, "structure": {"cell": {"a": 6.775, "b": 8.631, "c": 9.027, "alpha": 66.33, "beta": 79.07, "gamma": 82.95}, "sites": [["Y", "1a", 0, 0, 0], ["Y", "2i", 0.1192, 0.4841, 0.735], ["Y", "2i", 0.2022, 0.2263, 0.1507], ["Y", "2i", 0.253, 0.9426, 0.5768], ["Y", "2i", 0.305, 0.6575, 0.9707], ["Y", "2i", 0.3638, 0.4127, 0.3909], ["Y", "2i", 0.4891, 0.1472, 0.7912], ["In", "2i", 0.0591, 0.7702, 0.3756]], "relaxed_in": "r²SCAN", "starting_structure": "a calculated one from the Alexandria database"}, "ground_state": {"method": "r²SCAN", "program": "dft", "energy_above_hull_meV_per_atom": 54, "magnetic_order": "antiferromagnetic", "kind_of_order_is_decided_in_this_method": false}, "notes_on_the_results": {"notes": ["In the calculated order, spins are opposed in all of the Y2–Y6 pairs at 3.48 Å and in none of the Y2–Y5 pairs at 3.49 Å. An element's sites are numbered as they come in the structure. The real crystal's pattern can be another.", "It isn't an altermagnet, since a translation takes one spin's atoms to the other's, which makes the two spins' bands the same at every k-point. None of the orders that were searched is one.", "The remaining notes are on the crystal's structure and ground state.", "The magnetic order is undecided, since the lowest states are too close to rank with confidence."]}}